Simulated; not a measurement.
{"formula": "CsLiLa2Se4", "space_group": "Cmcm", "property": "relaxed structure and formation energy", "method": {"name": "r²SCAN+rVV10", "program": "dft"}, "notes": ["A learned potential took the relaxation's first steps, and DFT finished it. No distortion of lower symmetry was looked for, except any that an order of spins or orbitals brings, so the crystal may be unstable against one.", "The hull is built from a list of measured and predicted phases of these elements, in the same method. Most of those were relaxed by a learned potential and then loosely by DFT, which in a few left the potential's cell as it was.", "A label such as Se1 counts that element's sites, in the structure's order.", "Our list of phases has no other structure of this formula, so none was compared.", "The gap in r²SCAN+rVV10 is typically 20 to 30% too narrow, by our tests."], "values": {"formation_energy_eV_per_atom": -2.058, "energy_above_hull_meV_per_atom": 0, "cohesive_energy_eV_per_atom": 4.77, "band_gap_eV": 2.01, "gap_is_direct": false, "least_direct_gap_eV": 2.06, "density_g_per_cm3": 4.92, "volume_Å3_per_atom": 30.93, "magnetic_order": "none", "dimensions_of_bonding": 3, "is_polar": false, "nearest_neighbours_Å": {"Li–Se": 2.53, "La–Se": 2.97, "Cs–Se": 3.58}, "neighbours": {"Cs": "8 Se (2 at 3.58, 4 at 3.67 and 2 at 4.09 Å) and 3 Li (2 at 4.01 and 1 at 4.09 Å) [1 more Se at 4.62 Å]", "Li": "4 Se (2 at 2.53 and 2 at 2.55 Å) [LiSe₄ tetrahedron, angles 105 to 120°]", "La": "6 Se (1 at 2.97, 3 at 2.98 and 2 at 3.10 Å) [LaSe₆ octahedron, angles 83 to 97°]", "Se1": "4 La at 3.10 Å and 2 Cs at 4.09 Å", "Se2": "2 Li at 2.55 Å (120° apart), 2 La at 2.97 Å and 2 Cs at 3.58 Å", "Se3": "1 Li at 2.53 Å, 3 La at 2.98 Å and 2 Cs at 3.67 Å"}, "shortest_distances_of_other_pairs_Å": {"Li–La": 3.66}, "lowest_mixture_of_other_formulas": [{"formula": "CsLaSe2", "space_group": "R-3m", "share_of_atoms": 0.5, "formation_energy_eV_per_atom": -2.095, "structure_is_by_analogy": true}, {"formula": "La2Se3", "space_group": "Pnma", "share_of_atoms": 0.312, "formation_energy_eV_per_atom": -2.356, "structure_is_by_analogy": true}, {"formula": "Li2Se", "space_group": "Fm-3m", "share_of_atoms": 0.188, "formation_energy_eV_per_atom": -1.42, "structure_is_from": "the Materials Project"}], "energy_above_that_mixture_meV_per_atom": -7}, "structure": {"cell": {"a": 4.414, "b": 14.864, "c": 15.086}, "sites": [["Cs", "4c", 0, 0.106, 0.25], ["Li", "4c", 0, 0.831, 0.25], ["La", "8f", 0, 0.3662, 0.0595], ["Se", "4a", 0, 0, 0], ["Se", "4c", 0, 0.4167, 0.25], ["Se", "8f", 0, 0.2596, 0.608]], "relaxed_in": "r²SCAN+rVV10", "before_relaxation": {"source": "a calculated one from the Alexandria database", "space_group": "Cmcm", "cell": {"a": 4.451, "b": 15.025, "c": 15.195}, "sites": [["Cs", "4c", 0, 0.1057, 0.25], ["Li", "4c", 0, 0.8313, 0.25], ["La", "8f", 0, 0.3663, 0.0594], ["Se", "4a", 0, 0, 0], ["Se", "4c", 0, 0.4157, 0.25], ["Se", "8f", 0, 0.2579, 0.6065]]}}, "notes_on_the_results": {"notes": ["Through its 4 Se, Li shares edges with 4 La, and corners with 2 Li (Li–Se–Li 120°) and 2 La. Through its 6 Se, La shares edges with 2 Li and 5 La, and corners with 1 Li and 3 La (La–Se–La 151 to 180°). That count leaves out Cs.", "The formation energy is relative to bcc Cs, bcc Li, double hcp La and trigonal Se.", "The relaxed crystal is itself among the listed phases, one from Alexandria.", "No moments survive from a start with parallel spins.", "The band gap is indirect, from a point near k = (0, 1, 0.39) to the zone-boundary point k = (0, 1, 0). At their nearest, the two edges' k-points lie 0.16 Å⁻¹ apart. The least direct gap lies at a point near k = (0, 1, 0.33). Here k is in the reciprocal axes of the conventional cell."], "on_the_method": {"known_error": "On compounds with a large volume per atom in our tests, it missed measured formation enthalpies by 0.06 eV per atom and volumes by 1.7% on average. Its competing phases and elements may have used any of our builds. Put on one zero, their energies agreed within 0.13 meV per atom in nine of ten, but about one magnetic run in fifty ended in another state."}}, "run_times": {"relaxation_and_ground_state": ["The learned potential PET-MAD, first guess at the structure, which DFT may not use (16 atoms): 12 s on 4 vCPUs (AMD EPYC).", "r²SCAN+rVV10 single point (16 atoms, 24 k-points, spin-polarised): 45 s on 4 vCPUs (Intel Xeon).", "r²SCAN+rVV10 single point (16 atoms, 80 k-points): 14 s on 16 vCPUs (Intel Xeon).", "r²SCAN+rVV10 relaxation (16 atoms, 24 k-points, 5 steps): 18 s on 16 vCPUs (Intel Xeon).", "r²SCAN+rVV10 single point with band energies, 2 runs (16 atoms, 24 k-points): 19 s (bands at 60 k-points) and 24 s (bands at 20 k-points) on 16 vCPUs (Intel Xeon).", "r²SCAN+rVV10 single point with band energies (16 atoms, 24 k-points, bands at 9 k-points): 27 s on 4 vCPUs (Intel Xeon).", "Together these used 26 vCPU-minutes."]}}